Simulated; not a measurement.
{"formula": "C12H14N2", "space_group": "P2_1", "property": "spin–orbit splittings at the band edges", "method": {"name": "r²SCAN with spin–orbit coupling", "program": "dft", "known_error": "In our tests on 11 semiconductors with no atom heavier than tellurium, r²SCAN's split-off energies were typically 5% under the measured ones (in Carrier and Wei, arXiv:cond-mat/0403409), while its gaps are usually too narrow, and its spin splittings have had only one test against measurement (Sakano et al., arXiv:1205.3005)."}, "notes": ["The bands, and so the gap, were made self-consistent with spin–orbit coupling, with no atom moved.", "Coordinates of k are in the reciprocal axes of the conventional cell.", "The remaining notes are on the crystal's structure and ground state.", "In a crystal of molecules, the gap in r²SCAN+rVV10 was typically 35 to 45% narrower than by G₀W₀ in our tests."], "values": {"r²SCAN_gap_without_the_coupling_eV": 3.87, "r²SCAN_gap_with_the_coupling_eV": 3.87, "valence_top_at": "near k = (0, 0.42, 0)", "conduction_bottom_at": "zone-boundary point k = (0.5, 0, −0.5)", "valence_spin_splitting_meV": 0, "conduction_spin_splitting_meV": 0, "conduction_spin_splitting_coefficient_α_eV_Å": "under 0.05"}, "structure": {"cell": {"a": 6.186, "b": 5.281, "c": 15.204, "beta": 98.57}, "sites": [["C", "2a", 0.0522, -0.0181, 0.2061], ["C", "2a", 0.0606, 0.6974, 0.8444], ["C", "2a", 0.1532, 0.1811, 0.5671], ["C", "2a", 0.1746, 0, 0.6341], ["C", "2a", 0.2545, 0.8199, 0.8301], ["C", "2a", 0.2888, 0.0059, 0.8953], ["C", "2a", 0.3333, 0.3245, 0.5523], ["C", "2a", 0.3759, 0.9589, 0.6874], ["C", "2a", 0.3972, 0.7651, 0.7612], ["C", "2a", 0.4449, 0.603, 0.3282], ["C", "2a", 0.4697, 0.1902, 0.9168], ["C", "2a", 0.4658, 0.7851, 0.3952], ["H", "2a", -0.0036, 0.211, 0.526], ["H", "2a", 0.0336, 0.8888, 0.6457], ["H", "2a", 0.0641, 0.3396, 0.7778], ["H", "2a", 0.0966, 0.098, 0.9965], ["H", "2a", 0.1656, 0.8907, 0.1676], ["H", "2a", 0.1462, 0.0447, 0.269], ["H", "2a", 0.288, 0.5726, 0.2869], ["H", "2a", 0.3185, 0.4655, 0.5001], ["H", "2a", 0.3256, 0.8971, 0.4068], ["H", "2a", 0.3575, 0.5775, 0.7324], ["H", "2a", 0.3742, 0.601, 0.0902], ["H", "2a", 0.449, 0.3557, 0.8732], ["H", "2a", 0.4318, 0.2581, 0.2073], ["H", "2a", 0.4786, 0.2563, 0.9852], ["N", "2a", 0.0192, 0.3007, 0.0866], ["N", "2a", 0.1227, 0.9878, 0.9429]], "relaxed_in": "r²SCAN+rVV10", "starting_structure": "a measured one from the Crystallography Open Database"}, "ground_state": {"method": "r²SCAN+rVV10", "program": "dft", "energy_above_hull_meV_per_atom": 142, "magnetic_order": "none"}, "notes_on_the_results": {"notes": ["Without the coupling, neither edge is a threefold level that lies clear of the other bands, so no split-off energy is given.", "Spins at the valence edge: the band's two branches lie within 1 meV of each other. The edge lies 0.099 Å⁻¹ from the zone-boundary point k = (0, 0.5, 0), where time reversal makes them meet, and 10 meV higher than the band there. That is more than the splitting, so the edge has been moved by something else, and no linear coefficient describes it.", "Spins at the conduction edge: the band's two branches lie within 1 meV of each other. Near the zone-boundary point k = (0.5, 0, −0.5) they have no splitting that is linear in k, or one with a coefficient under 0.05 eV Å.", "The remaining notes are on the crystal's structure and ground state.", "Its volume ends 6% smaller than in the measured structure from which it began. The calculation leaves out thermal and zero-point expansion."]}, "run_times": {"this_property": ["r²SCAN single point, 2 runs (56 atoms): 9 s (24 k-points) and 17 s (80 k-points) on 16 vCPUs (AMD EPYC).", "r²SCAN single point with band energies, 3 runs (56 atoms, 24 k-points): from 10 s (bands at 9 k-points) to 33 s (bands at 57 k-points) on 16 vCPUs, summing to 61 s.", "r²SCAN+SOC single point with band energies (56 atoms, 24 k-points, with a search for the band edges over many further k-points): 83 s on 16 vCPUs (AMD EPYC).", "Together these used 45 vCPU-minutes."]}}